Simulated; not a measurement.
{"material": "GaN with Ca on 4.17% of the cation sites and Nb on 2.08% of the cation sites, stress-free", "wanted": "its permittivity, stiffness and piezoelectric constants", "series": ["GaN with 2 X on cation sites and 1 Nb on cation sites, in a cell of 48 formula units, stress-free: the element X changes", "GaN with 2 Ca on cation sites and 1 X on cation sites, in a cell of 48 formula units, stress-free: the element X changes", "GaN with 2n Ca on cation sites and n Nb on cation sites, in a cell of 48 formula units, stress-free: the number n changes"], "method": "Plane-wave PAW DFT in our DFT code, at 0 K, in a neutral periodic cell of 48 formula units, Ga45Ca2NbN48, with a smooth cutoff centred at 570 eV (510 in HSE06). Structures were searched with the learned potential PET-MAD, and relaxed on the forces of r²SCAN+rVV10. The cations are in one fixed quasi-random arrangement. The cell's a and c are relaxed, and it keeps its hexagonal shape. Values in r²SCAN, PBEsol, LDA and HSE06 are each relaxed again in that functional, on its own lattice. Gaps are between the last filled and the first empty level on four k-points that include Γ, after a search for lower electronic states. Optical permittivities and Born charges are by perturbation theory, on k-points that our DFT code refines. The ions' harmonic response, the stiffness and the Berry phases are by finite differences on a shifted 2×2×2 k-mesh, and in HSE06 on those four points.", "definitions": "Permittivities are relative and at fixed strain, stiffnesses are at fixed field, and piezoelectric constants are the proper ones. All are those of one domain, with no part from moving walls, hopping defects or a change of phase. Axis 3 is c, from a cation to the anion that it bonds along c, and the tensors are averaged about it. d33f = e33/C33 and e31f = e31 − e33·C13/C33 are a clamped film's, kt² = e33²/(e33² + ε₀·ε33·C33), and the sound speed is the longitudinal one at open circuit. The effective polar frequency is that at which one vibration with all the Born charges' strength would give the ions' part of the permittivity. The shifts are means along axis 3, for a field or a strain along it, and linearity is tested only there. Coordinations are Hoppe's effective ones.", "known_errors": ["Mean errors of r²SCAN+rVV10 against measurements at room temperature, with marks that were set beforehand: undoped wurtzites' stiffness, 5% on 15 values (mark 10%); undoped wurtzites' piezoelectric constants, 17% on 6 values (mark 20%); undoped wurtzites' static permittivity, 8% on 5 values (mark 15%); d33 in wurtzite alloys other than AlScN, 57% on 4 values (mark 30%), which misses; their gain in d33, 37% on 6 changes with doping (mark 50%); wurtzites' optical permittivity, 12% on 11 values (mark 10%) and 37% on 5 changes with doping (mark 50%), which misses.", "For GaN alone, the sizes were off by these amounts: static permittivity +0 to +1% (2 values); stiffness −2 to +5% (5 values); optical permittivity +1% (1 value).", "Most alloys' measured values are films' or resonators', and laboratories differ by up to about half, so that error may not all be the method's. Strained films, GaN's piezoelectric constants and hosts other than AlN, GaN and ZnO weren't checked against measurements.", "Against denser k-meshes, in three alloys, the semilocal permittivities, stiffnesses and e33 moved by 0.2% at most, and the shears' e by under 2%.", "In 8 polar cells VASP, along our DFT code's patterns of shifts, differed on average by 12.6% in the ions' part of ε33, 1.2% in e33 and 0.3% in C33.", "In 12 nitride alloys, the standard deviation between two or three quasi-random arrangements was 0 to 8% in e33, 1 to 12% in d33f and 0 to 5% in ε33."], "phases": {"wurtzite": {"static_permittivity_33": {"r²SCAN+rVV10": 11.23, "r²SCAN": 11.33, "PBEsol": 11.96, "LDA": 11.47, "HSE06": 10.95}, "static_permittivity_11": {"r²SCAN+rVV10": 10.03, "r²SCAN": 10.11, "PBEsol": 10.65, "LDA": 10.25, "HSE06": 9.73}, "optical_permittivity_33": {"r²SCAN+rVV10": 5.72, "r²SCAN": 5.71, "PBEsol": 6.26, "LDA": 6.06, "HSE06": 5.35}, "optical_permittivity_11": {"r²SCAN+rVV10": 5.55, "r²SCAN": 5.54, "PBEsol": 6.04, "LDA": 5.86, "HSE06": 5.2}, "e33_C_per_m2": {"r²SCAN+rVV10": 0.87, "r²SCAN": 0.8, "PBEsol": 0.83, "LDA": 0.9, "HSE06": 0.84}, "e31_C_per_m2": {"r²SCAN+rVV10": -0.43, "r²SCAN": -0.4, "PBEsol": -0.42, "LDA": -0.46, "HSE06": -0.4}, "e15_C_per_m2": {"r²SCAN+rVV10": -0.31, "r²SCAN": -0.28, "PBEsol": -0.29, "LDA": -0.32, "HSE06": -0.28}, "d33_pm_per_V": {"r²SCAN+rVV10": 3.4, "r²SCAN": 3.2, "PBEsol": 3.5, "LDA": 3.6, "HSE06": 3.3}, "d31_pm_per_V": {"r²SCAN+rVV10": -1.7, "r²SCAN": -1.6, "PBEsol": -1.7, "LDA": -1.8, "HSE06": -1.6}, "d15_pm_per_V": {"r²SCAN+rVV10": -3.5, "r²SCAN": -3.1, "PBEsol": -3.5, "LDA": -3.7, "HSE06": -3.1}, "d33f_pm_per_V": {"r²SCAN+rVV10": 2.44, "r²SCAN": 2.28, "PBEsol": 2.47, "LDA": 2.51, "HSE06": 2.36}, "e31f_C_per_m2": {"r²SCAN+rVV10": -0.69, "r²SCAN": -0.63, "PBEsol": -0.66, "LDA": -0.73, "HSE06": -0.64}, "thickness_coupling_kt2_percent": {"r²SCAN+rVV10": 2.1, "r²SCAN": 1.8, "PBEsol": 1.9, "LDA": 2.2, "HSE06": 2.0}, "C33_GPa": {"r²SCAN+rVV10": 355, "r²SCAN": 352, "PBEsol": 336, "LDA": 359, "HSE06": 355}, "C11_GPa": {"r²SCAN+rVV10": 334, "r²SCAN": 331, "PBEsol": 315, "LDA": 336, "HSE06": 337}, "C12_GPa": {"r²SCAN+rVV10": 134, "r²SCAN": 129, "PBEsol": 125, "LDA": 136, "HSE06": 130}, "C13_GPa": {"r²SCAN+rVV10": 104, "r²SCAN": 100, "PBEsol": 99, "LDA": 107, "HSE06": 102}, "C44_GPa": {"r²SCAN+rVV10": 88, "r²SCAN": 88, "PBEsol": 83, "LDA": 87, "HSE06": 91}, "sound_speed_along_c_km_per_s": {"r²SCAN+rVV10": 7.81, "r²SCAN": 7.79, "PBEsol": 7.61, "LDA": 7.77, "HSE06": 7.82}, "gap_eV": {"r²SCAN+rVV10": 2.17, "r²SCAN": 2.17, "PBEsol": 1.71, "LDA": 1.93, "HSE06": 3.08}, "lattice_constants_A": {"r²SCAN+rVV10": [3.208, 5.202], "r²SCAN": [3.215, 5.213], "PBEsol": [3.213, 5.212], "LDA": [3.183, 5.166], "HSE06": [3.216, 5.206]}, "what_explains_them_in_r²SCAN+rVV10": {"c_over_a": 1.622, "mean_u": 0.3777, "least_and_most_buckling_of_a_column_A": [0.48, 0.69], "volume_per_cation_site_A3": 23.18, "density_g_per_cm3": 5.945, "by_element": {"Ga": {"coordination": 4.0, "bond_A": 1.947, "bader_charge_e": 1.66, "born_charge_11_33_e": [2.66, 2.79], "shift_against_N_pm_per_MV_per_cm": 0.25, "shift_against_N_pm_per_percent_of_strain": 0.8}, "Ca": {"coordination": 4.0, "bond_A": 2.236, "bader_charge_e": 1.44, "born_charge_11_33_e": [2.16, 2.29], "shift_against_N_pm_per_MV_per_cm": 0.28, "shift_against_N_pm_per_percent_of_strain": 2.98}, "Nb": {"coordination": 4.0, "bond_A": 1.952, "bader_charge_e": 2.38, "born_charge_11_33_e": [3.88, 4.56], "shift_against_N_pm_per_MV_per_cm": 0.25, "shift_against_N_pm_per_percent_of_strain": 1.72}, "N": {"coordination": 3.9, "bond_A": 1.951, "bader_charge_e": -1.67, "born_charge_11_33_e": [-2.66, -2.8]}}, "effective_polar_frequency_11_33_per_cm": [540, 513], "ions'_part_of_the_permittivity_33": {"linear": 5.51, "between fields of ±1 MV/cm": 5.51}, "with_the_ions_clamped": {"e33_C_per_m2": -0.87, "C33_GPa": 437}, "ions'_part_of_e33_C_per_m2": {"linear": 1.74, "between strains of ±0.5%": 1.74}}}}, "changes": {"from": "GaN, stress-free", "the wurtzite phase's static permittivity along c": {"r²SCAN+rVV10": 0.69, "r²SCAN": 0.7, "PBEsol": 0.77, "LDA": 0.77, "HSE06": 0.67, "methods_agree_on_the_sign": "yes"}, "the wurtzite phase's e33, in C/m²": {"r²SCAN+rVV10": 0.08, "r²SCAN": 0.07, "PBEsol": 0.08, "LDA": 0.09, "HSE06": 0.07, "methods_agree_on_the_sign": "yes"}, "the wurtzite phase's d33 with its plane clamped, in pm/V": {"r²SCAN+rVV10": 0.48, "r²SCAN": 0.46, "PBEsol": 0.51, "LDA": 0.53, "HSE06": 0.44, "methods_agree_on_the_sign": "yes"}, "the wurtzite phase's thickness coupling kt², in %": {"r²SCAN+rVV10": 0.5, "r²SCAN": 0.4, "PBEsol": 0.4, "LDA": 0.5, "HSE06": 0.4, "methods_agree_on_the_sign": "yes"}, "the wurtzite phase's C33, in GPa": {"r²SCAN+rVV10": -49, "r²SCAN": -47, "PBEsol": -46, "LDA": -50, "HSE06": -46, "methods_agree_on_the_sign": "yes"}}, "r²SCAN+rVV10_structure_of_the_wurtzite_phase": {"cell_A": [[9.623, 0.0, 0.0], [0.0, 11.112, 0.0], [0.0, 0.0, 10.404]], "fractional_positions": {"Ga": "0.9996 0.0019 0.0003; 0.1658 0.2512 0.9982; 0.0013 0.1674 0.2506; 0.1648 0.4155 0.2509; 0.0006 0.9999 0.5002; 0.1666 0.2556 0.4994; 0.0005 0.1680 0.7487; 0.1649 0.4181 0.7491; 0.0003 0.4993 0.9989; 0.1657 0.7492 0.9997; 0.0051 0.6639 0.2530; 0.1631 0.9154 0.2496; 0.9977 0.4988 0.5029; 0.1625 0.7497 0.5013; 0.0003 0.6647 0.7487; 0.1632 0.9161 0.7559; 0.3324 0.0001 0.9990; 0.5013 0.2500 0.0033; 0.3311 0.1708 0.2469; 0.4949 0.4125 0.2537; 0.4997 0.2489 0.4967; 0.3325 0.1613 0.7534; 0.3331 0.4998 0.0037; 0.4979 0.7493 0.9935; 0.3271 0.6657 0.2526; 0.5019 0.9209 0.2495; 0.3280 0.5027 0.4989; 0.4980 0.7508 0.5027; 0.3280 0.6685 0.7480; 0.4998 0.9163 0.7541; 0.6679 0.0006 0.9994; 0.8331 0.2486 0.9981; 0.6680 0.1662 0.2507; 0.8397 0.4114 0.2515; 0.6693 0.9981 0.5009; 0.8335 0.2472 0.5008; 0.6657 0.1610 0.7475; 0.8354 0.4167 0.7494; 0.6673 0.4979 0.9974; 0.8362 0.7518 0.9937; 0.8356 0.9239 0.2531; 0.6727 0.4967 0.5015; 0.8394 0.7543 0.5029; 0.6708 0.6689 0.7483; 0.8362 0.9183 0.7498", "Ca": "0.3347 0.0046 0.4996; 0.4984 0.4132 0.7442", "Nb": "0.6677 0.6681 0.2479", "N": "0.9993 0.0021 0.1873; 0.1635 0.2517 0.1850; 0.0011 0.1671 0.4388; 0.1614 0.4210 0.4367; 0.0005 0.0021 0.6892; 0.1676 0.2504 0.6891; 0.9999 0.1672 0.9372; 0.1670 0.4179 0.9387; 0.9990 0.5004 0.1874; 0.1655 0.7482 0.1870; 0.9966 0.6632 0.4394; 0.1464 0.9057 0.4307; 0.9991 0.4988 0.6899; 0.1621 0.7528 0.6896; 0.9996 0.6657 0.9383; 0.1634 0.9154 0.9450; 0.3326 0.9997 0.1911; 0.5030 0.2488 0.1906; 0.3307 0.1928 0.4260; 0.5025 0.4214 0.4427; 0.3301 0.9941 0.7148; 0.4984 0.2224 0.6778; 0.3337 0.1685 0.9433; 0.5004 0.4175 0.9613; 0.3315 0.5005 0.1933; 0.4982 0.7476 0.1865; 0.3328 0.6697 0.4380; 0.5228 0.9044 0.4296; 0.3109 0.5120 0.6800; 0.5005 0.7487 0.6901; 0.3321 0.6663 0.9385; 0.5021 0.9156 0.9439; 0.6690 0.0003 0.1866; 0.8337 0.2490 0.1870; 0.6685 0.1647 0.4372; 0.8349 0.4130 0.4369; 0.6688 0.9942 0.6894; 0.8318 0.2494 0.6889; 0.6665 0.1661 0.9375; 0.8335 0.4160 0.9394; 0.6697 0.5007 0.1935; 0.8357 0.7519 0.1885; 0.6706 0.6657 0.4340; 0.8349 0.9176 0.4390; 0.6887 0.5118 0.6815; 0.8365 0.7532 0.6892; 0.6682 0.6667 0.9412; 0.8343 0.9173 0.9387"}}, "run_times": ["one phase's search with PET-MAD, and its r²SCAN+rVV10 relaxations in our DFT code, 2 runs (96 atoms): 167 to 241 s each on 8 vCPUs (AMD EPYC, Intel Xeon).", "r²SCAN+rVV10 relaxations and responses to fields and strains, for 1 phase, in our DFT code (96 atoms): 2,772 s on 16 vCPUs (AMD EPYC).", "the phases relaxed again in r²SCAN, in our DFT code, with steps from PET-MAD (96 atoms): 70 s on 8 vCPUs (AMD EPYC).", "r²SCAN relaxations and responses to fields and strains, for 1 phase, in our DFT code (96 atoms): 2,837 s on 16 vCPUs (AMD EPYC 9755).", "the phases relaxed again in PBEsol, in our DFT code, with steps from PET-MAD (96 atoms): 35 s on 8 vCPUs (AMD EPYC).", "PBEsol relaxations and responses to fields and strains, for 1 phase, in our DFT code (96 atoms): 3,058 s on 16 vCPUs (AMD EPYC 9755).", "the phases relaxed again in LDA, in our DFT code, with steps from PET-MAD (96 atoms): 150 s on 8 vCPUs (Intel Xeon).", "LDA relaxations and responses to fields and strains, for 1 phase, in our DFT code (96 atoms): 3,027 s on 16 vCPUs (AMD EPYC 9755).", "HSE06 relaxations and responses to fields and strains, for 1 phase, in our DFT code (96 atoms): 6,679 s on 16 vCPUs (AMD EPYC)."]}